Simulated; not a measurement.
{"formula": "RbKZnPb", "space_group": "Amm2", "property": "orbital make-up of the electronic states", "method": {"name": "r²SCAN, with Löwdin's projections of the states", "program": "our DFT code", "known_error": "In our tests on 61 crystals, our DFT code and VASP agreed within 0.05 eV on a centre and 1 point on a share nine times in ten, but another choice of orbitals often changes a share by 10 to 60% of itself, and typically moves a centre by 0.1 eV, or by 0.3 for an early metal's d and 0.7 for a metal's p."}, "notes": ["Our DFT code projects the states on free atoms' orbitals, made orthogonal by Löwdin's method, and our own script averages over energy, so counts and shares are approximate.", "A shell's centre is the mean energy of the middle 80% of its filled states, over all its element's atoms, and its marks are the means around their 10% and 90% points. Its count includes its share of the bonds, so a formally empty shell has one too.", "In our tests against measurement (in arXiv:1505.05245 and arXiv:2007.11150), r²SCAN put the d states of Zn and Cd 1.6 to 3.2 eV too high.", "Energies are from the valence-band top, and states are counted down to −17 eV. A shell may have gaps between its marks, so its centre is a mean and needn't be a level. Weight in a distant band can pull a mark far out, and the centre too.", "The shares of the highest filled and the lowest empty state are means over any states that are degenerate with them. Those within 0.3 eV can differ, since a flatter band nearby can outweigh that state.", "These states are calculated without spin–orbit coupling, which would split Pb 6p and Rb 4p.", "The remaining notes are on the crystal's structure and ground state.", "Without spin–orbit coupling, the gap in r²SCAN of a compound of Pb, Bi or Po can be far wider than the real one, as it is in PbTe and Bi₂Te₃."], "caution": "Some of these results are doubtful; see the notes after them.", "structure": {"cell": {"a": 6.618, "b": 11.256, "c": 8.296}, "sites": [["Rb", "4d", 0, 0.1691, 0], ["K", "4e", 0.5, 0.1681, 0.3094], ["Zn", "4c", 0.249, 0, 0.6515], ["Pb", "2a", 0, 0, 0.4007], ["Pb", "2b", 0.5, 0, 0.9014]], "relaxed_in": "r²SCAN", "starting_structure": "a calculated one from the Open Quantum Materials Database"}, "values": {"filled_shells": {"Rb 4p": {"electrons_per_atom": 6.0, "centre_eV": -12.66, "lower_mark_eV": -12.8, "upper_mark_eV": -12.5}, "K 3p": {"electrons_per_atom": 6.0, "centre_eV": -15.58, "lower_mark_eV": -15.6, "upper_mark_eV": -15.5}, "Zn 3d": {"electrons_per_atom": 10.0, "centre_eV": -7.17, "lower_mark_eV": -7.3, "upper_mark_eV": -7.0}, "Pb 6s": {"electrons_per_atom": 1.8, "centre_eV": -8.16, "lower_mark_eV": -8.9, "upper_mark_eV": -4.7}, "Pb 6p": {"electrons_per_atom": 4.0, "centre_eV": -1.17, "lower_mark_eV": -3.4, "upper_mark_eV": -0.3}}, "shares_within_0.3_eV_of_the_valence_band_top_percent": {"Pb 6p": 82, "Zn 3d": 1, "the rest": 17}, "shares_within_0.3_eV_of_the_conduction_band_bottom_percent": {"Pb 6p": 17, "Pb 6s": 1, "the rest": 82}, "shares_of_the_highest_filled_state_percent": {"Pb 6p": 89, "Zn 3d": 1, "the rest": 10}, "shares_of_the_lowest_empty_state_percent": {"Pb 6p": 15, "Pb 6s": 13, "Zn 3d": 1, "the rest": 71}}, "ground_state": {"method": "r²SCAN", "program": "our DFT code", "energy_above_hull_meV_per_atom": 11, "magnetic_order": "none"}, "notes_on_the_results": {"notes": ["The highest energy at which Rb 4p holds most of the states is −12.46 eV, and the next band begins 3.35 eV above that. The highest energy at which K 3p holds most of the states is −15.46 eV, and the next band begins 2.65 eV above that.", "The rest of the states lies in shells that aren't named, such as most elements' outer s, or in no orbital, as between the atoms. At the conduction-band bottom it is so large that the named shells are a poor description. Most metals' empty p shells aren't projected on, so their neighbours' counts and shares take in part of that weight."]}, "run_times": {"this_property": ["Our DFT code, r²SCAN single point with density of states (8 atoms, 5×5×5 k-mesh, 9×9×9 k-mesh for the density of states): 52 s on 16 vCPUs (Intel Xeon)."]}}